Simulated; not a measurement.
{"material": "amorphous Ge₃₅Sb₈Se₅₇", "nominal_atomic_percent": {"Ge": 35.0, "Sb": 8.0, "Se": 57.0}, "how_its_cells_were_made": "A learned potential (a NEP) cooled 6 melts of about 100 atoms (starting temperature 1200 K) at 0.7 K/ps, under 0.3 GPa, and another, PET-MAD, annealed them. VASP, in r²SCAN+rVV10 without spin, then relaxed each glass's atoms and volume at 0 K. The melts were cooled under a load, which was chosen to bring six trial glasses near their measured densities. So fast a quench leaves more disorder than a real glass has, and the composition may really crystallise or unmix.", "cell": "Number 5 of 6. One cell's values scatter about the glass's.", "atoms_in_the_cell": {"Ge": 35, "Sb": 8, "Se": 57}, "structure": {"method": "A learned potential's quench, last relaxed in r²SCAN+rVV10 by our DFT code.", "cubic_cell_side_angstrom": 14.127, "positions_angstrom": {"Ge": [[2.04, 1.64, 8.52], [9.06, 10.95, 3.15], [14.05, 1.15, 3.66], [6.1, 6.96, 10.77], [5.03, 3.38, 9.48], [9.67, 7.12, 4.16], [3.67, 5.91, 2.18], [13.8, 7.57, 7.97], [6.16, 0.58, 2.81], [5.93, 1.37, 8.26], [8.04, 12.83, 11.85], [7.76, 7.16, 7.35], [7.33, 0.49, 10.16], [12.57, 8.43, 5.64], [2.6, 8.46, 10.37], [11.47, 0.02, 11.89], [8.09, 10.67, 6.34], [3.62, 12.74, 1.04], [5.42, 2.88, 6.14], [14.08, 6.71, 10.99], [13.36, 10.92, 10.51], [2.81, 10.33, 8.53], [10.6, 10.13, 12.14], [2.23, 9.28, 1.45], [0.59, 13.21, 13.54], [8.34, 0.01, 5.11], [13.22, 2.45, 6.56], [10.47, 13.04, 0.87], [7.62, 10.15, 9.61], [9.66, 4.04, 6.59], [1.77, 9.16, 4.99], [12.61, 4.97, 13.71], [5.71, 3.15, 2.67], [0.63, 0.02, 10.11], [0.4, 11.85, 3.06]], "Sb": [[1.85, 3.75, 4.32], [7.04, 6.78, 4.79], [6.59, 9.64, 13.33], [5.28, 4.49, 13.65], [10.14, 6.97, 0.42], [12.47, 4.81, 3.2], [10.64, 0.54, 9.15], [3.74, 0.33, 11.34]], "Se": [[7.97, 7.88, 11.93], [12.73, 7.08, 0.71], [8.72, 5.38, 8.49], [9.7, 11.59, 10.31], [3.93, 14.07, 8.51], [0.8, 8.67, 12.04], [6.02, 13.69, 5.04], [13.75, 1.04, 12.17], [6.68, 11.7, 7.86], [12.88, 3.21, 1.12], [3.32, 10.68, 13.95], [3.15, 8.56, 6.81], [0.02, 10.17, 1.46], [5.79, 7.89, 8.63], [6.0, 1.22, 12.12], [5.95, 12.79, 1.28], [12.0, 12.03, 13.14], [10.79, 9.08, 3.29], [3.54, 5.81, 4.55], [9.87, 5.25, 2.48], [2.75, 0.52, 14.01], [3.35, 1.86, 5.06], [1.4, 12.09, 11.31], [6.59, 4.65, 11.03], [12.14, 7.08, 9.75], [8.62, 0.8, 2.9], [14.09, 0.35, 6.05], [9.79, 12.16, 5.45], [12.23, 2.67, 8.7], [2.49, 13.03, 3.12], [12.67, 13.29, 2.84], [10.2, 0.95, 13.72], [3.51, 9.46, 3.4], [7.06, 9.89, 4.38], [9.0, 2.24, 10.33], [4.15, 7.5, 12.01], [3.35, 3.61, 1.5], [10.44, 5.12, 12.76], [0.54, 4.31, 6.6], [1.63, 6.43, 9.26], [2.01, 6.99, 0.81], [4.38, 4.62, 7.59], [0.24, 7.52, 4.25], [11.88, 2.52, 4.47], [9.38, 8.98, 7.43], [13.08, 12.97, 8.95], [7.11, 3.1, 0.58], [0.4, 11.11, 5.33], [7.75, 4.29, 4.99], [2.91, 2.8, 10.73], [5.79, 6.51, 1.31], [8.83, 1.4, 6.93], [0.33, 9.94, 8.45], [8.88, 10.67, 14.03], [0.21, 4.69, 12.15], [11.31, 6.19, 5.67], [5.99, 11.33, 11.36]]}}, "density": {"method": "The volume that VASP's r²SCAN+rVV10 gave after the learned potential's quench.", "known_error": "It was about 4% under the measured density in 32 chalcogenide glasses and films.", "g_per_cm3": 4.72}, "thermal_conductivity": {"method": "Calculated by the harmonic theory of Allen and Feldman, in r²SCAN+rVV10 without spin, by our plane-wave PAW DFT code. That relaxed the cell's atoms again at its volume, to 0.003 eV/Å, and found its force constants by perturbation theory, at 300 eV and Γ. They were interpolated to 4×4×4 wavevectors, with the long-ranged forces of the Born charges. A mode's diffusivity sums its couplings to the others by the heat flux, and we gave that sum's delta function a Gaussian's standard deviation of 0.4 meV, which is four spacings of the lower half of the modes. The modes have Bose–Einstein statistics, and the structure is frozen at every temperature. Anharmonicity, the long free paths of sound waves, any electrons' heat and a film's interfaces are left out.", "known_error": "It usually reads low, and it failed its check on changes. For about 35 chalcogenide glasses and films at room temperature, it gave a median of about 0.75 of the measured value, and 0.6 to 1.15 for eight in ten. Most bulk selenides read about 0.7, as did Ge₂Sb₂Te₅, the best-measured film, while one laboratory's films and two Te-rich glasses mostly read high. It followed the changes among bulk Ge–Ga–Se glasses, but among like tellurides it did worse than assuming none. Other temperatures are unchecked, and many such glasses soften or crystallise below 600 K.", "at_300_k_w_per_m_k": 0.174, "along_x_y_and_z_at_300_k_w_per_m_k": [0.149, 0.175, 0.197], "by_temperature_w_per_m_k": {"100 K": 0.156, "150 K": 0.166, "200 K": 0.17, "250 K": 0.173, "300 K": 0.174, "400 K": 0.175, "500 K": 0.176, "600 K": 0.176}}, "dielectric_response": {"method": "Perturbation theory in r²SCAN+rVV10 by our DFT code, on one shifted k-point, with the ions' part from the harmonic modes at Γ. One soft mode can dominate that part in a cell.", "known_error": "These weren't checked against measurements, and defect levels in a quenched cell's gap can inflate them. In 99 chalcogenide cells the electronic constant was a median 6% above that of a method in VASP, and the static one 9%. In this cell, the program warned that the k-points may be too few for this response.", "electronic_dielectric_constant": 9.75, "static_dielectric_constant": 20.7, "mean_born_charges_e": {"Ge": 2.27, "Sb": 3.08, "Se": -1.83}}, "run_times": ["r²SCAN+rVV10 relaxation, perturbation theory with a field and Allen–Feldman sums in our DFT code (100 atoms): 940 s on 16 vCPUs (AMD EPYC)."]}